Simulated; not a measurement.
{"formula": "Ag3SbSe4", "space_group": "I-42m", "property": "core-level shift in X-ray photoemission", "of": {"line": "Ag 3d", "reference": "silver, in space group 225"}, "method": {"name": "r²SCAN without spin–orbit coupling, with a core electron taken out of one atom in a supercell of 64 atoms, and the valence electrons relaxed (ΔSCF). Our own script subtracts the reference crystal's result", "program": "VASP 6.6.1", "known_error": "In our tests on 43 lines of metals it missed the measured shifts by 0.3 eV on average, and Pd's and Pt's in intermetallics were about 0.6 too high."}, "notes": ["The sites of Ag are numbered as the structure lists them, and a value without a site is the mean over its atoms.", "A positive shift is a higher binding energy than the reference's. The initial-state part is from the level's depth in the ground state, and the screening part is positive where the hole is screened less well than in the reference. Satellites, vibrations and surfaces are left out.", "The level's depth is from the crystal's own cell, and the screening part from two runs of the supercell with the same settings, with the hole and without. There the hole's atom is a species of its own, and the others may have softer PAW files.", "The reference was calculated at its measured structure.", "The remaining notes are on the crystal's structure and ground state.", "r²SCAN+rVV10 puts Cu's and Ag's filled d levels too high, so such a compound's gap is typically 0.6 to 1.1 eV too narrow, and can close."], "caution": "Some of these results are doubtful; see the notes after them.", "values": {"binding_energy_from_the_fermi_level_eV": 367.47, "binding_energy_shift_eV": -0.83, "initial_state_part_eV": -1.32, "screening_part_eV": 0.48, "binding_energy_from_the_fermi_level_by_site_eV": {"Ag1": 367.49, "Ag2": 367.46}, "binding_energy_shift_by_site_eV": {"Ag1": -0.81, "Ag2": -0.84}, "initial_state_part_by_site_eV": {"Ag1": -1.33, "Ag2": -1.31}, "screening_part_by_site_eV": {"Ag1": 0.52, "Ag2": 0.47}, "counted_from": "the Fermi level", "reference_counted_from": "the Fermi level"}, "structure": {"cell": {"a": 6.04, "c": 11.898}, "sites": [["Ag", "2a", 0, 0, 0], ["Ag", "4d", 0, 0.5, 0.25], ["Sb", "2b", 0, 0, 0.5], ["Se", "8i", 0.2414, 0.2414, 0.3765]], "relaxed_in": "r²SCAN+rVV10", "starting_structure": "a calculated one from the Alexandria database"}, "ground_state": {"method": "r²SCAN+rVV10", "program": "our DFT code", "energy_above_hull_meV_per_atom": 52, "magnetic_order": "none"}, "notes_on_the_results": {"notes": ["The crystal has too few states at the Fermi level to take the hole's electron, so the supercell is left charged, with no correction for that. The energies may be too low by 0.1 to 0.3 eV."]}, "run_times": {"this_property": ["VASP, r²SCAN ground state with its core levels, 2 runs: 19 s (1 atom, 23×23×23 k-mesh) and 72 s (8 atoms, 432 k-points) on 16 vCPUs.", "VASP, r²SCAN ΔSCF core-level binding energy from a ground state and a core-hole run, 5 runs: from 3.0 min (27 atoms, 4×4×4 k-mesh) to 19 min (64 atoms, 16 k-points) on 16 vCPUs, summing to 56 min.", "Together these used 15 vCPU-hours.", "Its runs, timed or not, include those on its reference."]}}